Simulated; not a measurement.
{"material": "amorphous Ca₂Nb₂O₇ on 4H-SiC", "family": "amorphous insulators on GaN and silicon carbide", "design": {"channel": "4H-SiC", "host": "Nb", "guest": "Ca", "share": 0.5, "nitrogen": 0}, "what": "one cell of amorphous Ca₂Nb₂O₇", "formula": "Ca18Nb18O63", "method": "Quenched from the melt with the learned potential PET-MAD, which also gave the vibrations, and relaxed with its cell in r²SCAN (our DFT code). The gap with vibrations is from one snapshot, so its difference from the gap at rest is noisy. A gap is at Γ. It passes over one filled level for every 20 anions, and up to as many empty ones that are spread over fewer than ten atoms. The number of empty levels that are passed over is 3 in r²SCAN, 3 in HSE06, and in dielectric-dependent PBE0 3 at rest and 1 in the snapshot. So those four gaps may not all end on the same level. With 1 empty level passed over in each, and the same filled ones, the gaps would be 3.90, 4.98, 5.93 and 5.68 eV. Our DFT code is version 0.2.0, and VASP is version 6.6.1, in our patched build r10. PET-MAD gives forces in two ways, as the gradient of its energy and by a quicker direct prediction, which needn't agree with it. This cell was quenched with the gradient, and the glasses in the method's own check against measurements with the direct forces. The optical permittivity is from r²SCAN in VASP.", "check_against_measurements": {"summary": "Barriers for holes were compared with 18 photoemission values from three groups, mostly of simple oxides on GaN. A change of insulator within one group's values was 0.63 eV off, against 1.03 eV for predicting no change, but among the metal oxides alone it was hardly better than predicting no change. Barriers for electrons failed the same check (1.6 eV off, no better than no change), and oxynitrides, the interface's own dipole and the other properties are unchecked.", "properties": {"barrier for holes": {"bar": "missed, with an error in a change of 0.63 eV, where 0.5 was allowed and predicting no change gives 1.03", "least_change_taken_as_resolved": "0.65 eV"}}, "failed": {"barrier for electrons": "an error in a change of 1.63 eV, against a bar of 0.50 and 1.60 for predicting no change"}}, "known_limit": "Against 12 measured cases on GaN and SiC, ten of this method's conduction edges were within about 0.8 eV, as often high as low. MgO's was about 3 eV too low, and that of an oxide of Al and Ti 1.5 eV too high. So a change in the barrier for electrons between insulators was no better than predicting none.", "caveats": ["By our own rule, a cell is partly crystallised if its cations' strongest Bragg peak is over half a perfect crystal's. Glassy ones have 0.15 to 0.4 of it, and some lie between.", "The hybrid's gaps of these glasses can miss those of real films by about 2 eV either way. Silica's is 9.9 eV against a measured 8.9 (Afanas'ev and Stesmans, 2000), and MgO's barriers on GaN are 2.3 eV for holes and 0.1 for electrons, against a measured 1.2 and 2.8 (Supardan and colleagues, 2019)."], "quench_ps": 14.1, "partly_crystallised": false, "density_g_cm3": 3.847, "optical_permittivity_zz": 3.722, "gap_ev": {"r2scan": 4.051, "hse06": 5.157, "dielectric_dependent_pbe0": 6.106, "dielectric_dependent_pbe0_with_vibrations": 5.684}, "cations": {"Ca": {"anions_around": 6.278, "median_bond_angstrom": 2.395}, "Nb": {"anions_around": 5.167, "median_bond_angstrom": 1.902}}, "largest_force_left_ev_angstrom": 0.051, "structure_from_learned_potential": {"lattice_angstrom": [[11.473, 0.0, 0.0], [0.0, 11.473, 0.0], [0.0, 0.0, 11.473]], "sites_fractional": [["Ca", 0.7134, 0.3335, 0.4879], ["O", 0.7037, 0.0615, 0.7066], ["O", 0.9404, 0.1275, 0.7587], ["Nb", 0.0215, 0.9787, 0.78], ["Ca", 0.2329, 0.7326, 0.7854], ["Nb", 0.5048, 0.09, 0.4012], ["Nb", 0.2534, 0.1756, 0.1817], ["Ca", 0.5053, 0.0849, 0.0952], ["O", 0.8941, 0.4685, 0.1695], ["O", 0.248, 0.825, 0.9629], ["O", 0.0544, 0.9142, 0.4102], ["Nb", 0.0016, 0.4956, 0.4649], ["O", 0.6708, 0.4671, 0.3462], ["O", 0.032, 0.6809, 0.5107], ["O", 0.5851, 0.228, 0.38], ["Nb", 0.1868, 0.9997, 0.4361], ["Nb", 0.7693, 0.5404, 0.2412], ["O", 0.5059, 0.4095, 0.9477], ["Ca", 0.9081, 0.0288, 0.3209], ["Nb", 0.4599, 0.2734, 0.8448], ["O", 0.396, 0.6369, 0.029], ["O", 0.2681, 0.5417, 0.7277], ["O", 0.6552, 0.8326, 0.6323], ["O", 0.0479, 0.6457, 0.7604], ["Nb", 0.7719, 0.1745, 0.7853], ["Ca", 0.021, 0.3347, 0.2402], ["O", 0.4876, 0.8652, 0.0567], ["O", 0.8661, 0.5774, 0.3962], ["Nb", 0.1242, 0.466, 0.7218], ["Ca", 0.98, 0.2327, 0.5906], ["Ca", 0.9355, 0.509, 0.9786], ["O", 0.6491, 0.2829, 0.8465], ["O", 0.9338, 0.35, 0.4295], ["O", 0.7306, 0.8007, 0.0218], ["Ca", 0.3262, 0.9964, 0.8862], ["Ca", 0.683, 0.6586, 0.4849], ["O", 0.3049, 0.7873, 0.2367], ["Ca", 0.953, 0.752, 0.3327], ["O", 0.7967, 0.0999, 0.9431], ["O", 0.1717, 0.0696, 0.2865], ["Ca", 0.3172, 0.4502, 0.0228], ["O", 0.9622, 0.6861, 0.0452], ["O", 0.9092, 0.1801, 0.1903], ["O", 0.3526, 0.1107, 0.4545], ["O", 0.5335, 0.6617, 0.7871], ["Nb", 0.7814, 0.1644, 0.0928], ["Nb", 0.5107, 0.7815, 0.6861], ["O", 0.7658, 0.6999, 0.2358], ["O", 0.3876, 0.4009, 0.4487], ["O", 0.8292, 0.3241, 0.9872], ["O", 0.3388, 0.4689, 0.2172], ["O", 0.1584, 0.2778, 0.0959], ["Nb", 0.9705, 0.7369, 0.648], ["O", 0.8385, 0.0929, 0.5004], ["O", 0.4549, 0.7004, 0.5571], ["Nb", 0.3763, 0.7518, 0.3879], ["Ca", 0.5956, 0.6614, 0.9729], ["O", 0.1598, 0.447, 0.5266], ["O", 0.5301, 0.7374, 0.3417], ["O", 0.3115, 0.2934, 0.9034], ["O", 0.7952, 0.8683, 0.4237], ["O", 0.4994, 0.9959, 0.2728], ["O", 0.4792, 0.1206, 0.8924], ["O", 0.895, 0.9027, 0.6575], ["O", 0.713, 0.0398, 0.1659], ["O", 0.9703, 0.4672, 0.6359], ["Nb", 0.2614, 0.4509, 0.3578], ["O", 0.6414, 0.4924, 0.5835], ["Ca", 0.7782, 0.4931, 0.7111], ["Ca", 0.2771, 0.2606, 0.5574], ["O", 0.3889, 0.8665, 0.7495], ["Ca", 0.6421, 0.8565, 0.2185], ["O", 0.0927, 0.4437, 0.8839], ["Ca", 0.5183, 0.3765, 0.2606], ["O", 0.6498, 0.5041, 0.1148], ["O", 0.7424, 0.5243, 0.9047], ["O", 0.9579, 0.9036, 0.9081], ["Nb", 0.6781, 0.3944, 0.9836], ["O", 0.1334, 0.1051, 0.5449], ["O", 0.305, 0.8814, 0.4665], ["Nb", 0.8876, 0.8233, 0.0407], ["O", 0.1479, 0.0561, 0.839], ["O", 0.9207, 0.8893, 0.1832], ["O", 0.0912, 0.5113, 0.3243], ["O", 0.8025, 0.2908, 0.6723], ["O", 0.4346, 0.3007, 0.6889], ["O", 0.2008, 0.2981, 0.3296], ["O", 0.2986, 0.0641, 0.0746], ["Ca", 0.4498, 0.4987, 0.6174], ["O", 0.1053, 0.8615, 0.7004], ["O", 0.2928, 0.6202, 0.4097], ["Ca", 0.1216, 0.2447, 0.8975], ["O", 0.8265, 0.6725, 0.6432], ["O", 0.1412, 0.3037, 0.7066], ["Nb", 0.3516, 0.7826, 0.0775], ["O", 0.6019, 0.0089, 0.5016], ["O", 0.4048, 0.2268, 0.1991], ["Nb", 0.7612, 0.9598, 0.5534], ["O", 0.6436, 0.2617, 0.1046]]}, "structure_after_r2scan": {"lattice_angstrom": [[10.971, -0.068, 0.043], [-0.068, 11.719, 0.179], [0.043, 0.179, 11.423]], "sites_fractional": [["Ca", 0.6906, 0.3502, 0.4855], ["O", 0.7041, 0.0599, 0.7085], ["O", 0.9469, 0.132, 0.7422], ["Nb", 0.0548, 0.9946, 0.7359], ["Ca", 0.2209, 0.7185, 0.8361], ["Nb", 0.4907, 0.1014, 0.3992], ["Nb", 0.2277, 0.1778, 0.1896], ["Ca", 0.4972, 0.0984, 0.1069], ["O", 0.9036, 0.5249, 0.154], ["O", 0.2556, 0.8549, 0.0021], ["O", 0.0505, 0.8916, 0.4138], ["Nb", 0.9896, 0.5086, 0.4624], ["O", 0.6632, 0.4781, 0.3362], ["O", 0.0475, 0.6758, 0.5123], ["O", 0.5821, 0.2327, 0.3726], ["Nb", 0.1789, 0.9869, 0.4447], ["Nb", 0.7682, 0.5671, 0.2402], ["O", 0.5001, 0.3935, 0.9683], ["Ca", 0.9123, 0.0017, 0.307], ["Nb", 0.4666, 0.2746, 0.8553], ["O", 0.3293, 0.6298, 0.0044], ["O", 0.2565, 0.5422, 0.7247], ["O", 0.6447, 0.8419, 0.6336], ["O", 0.0313, 0.6476, 0.7687], ["Nb", 0.7783, 0.1767, 0.7752], ["Ca", 0.989, 0.3541, 0.2154], ["O", 0.4991, 0.8066, 0.0864], ["O", 0.8651, 0.6148, 0.3776], ["Nb", 0.1093, 0.4646, 0.7203], ["Ca", 0.9735, 0.2375, 0.5615], ["Ca", 0.9468, 0.5656, 0.9585], ["O", 0.6671, 0.2933, 0.8532], ["O", 0.9027, 0.3776, 0.4193], ["O", 0.8356, 0.7548, 0.9676], ["Ca", 0.3312, 0.0005, 0.8935], ["Ca", 0.6809, 0.6761, 0.4898], ["O", 0.2772, 0.7486, 0.2568], ["Ca", 0.0515, 0.7286, 0.3019], ["O", 0.8278, 0.1299, 0.9397], ["O", 0.152, 0.0615, 0.2958], ["Ca", 0.291, 0.4377, 0.0193], ["O", 0.0751, 0.7068, 0.0128], ["O", 0.9116, 0.1709, 0.2017], ["O", 0.3325, 0.1008, 0.4687], ["O", 0.5612, 0.6674, 0.81], ["Nb", 0.7863, 0.1632, 0.0947], ["Nb", 0.509, 0.7749, 0.7066], ["O", 0.7186, 0.7064, 0.1871], ["O", 0.3644, 0.3593, 0.4617], ["O", 0.8399, 0.3357, 0.0393], ["O", 0.3291, 0.4513, 0.2203], ["O", 0.1461, 0.2861, 0.0929], ["Nb", 0.9756, 0.7419, 0.6423], ["O", 0.8463, 0.0892, 0.4868], ["O", 0.4368, 0.7001, 0.58], ["Nb", 0.3686, 0.7297, 0.412], ["Ca", 0.641, 0.6775, 0.9947], ["O", 0.1405, 0.441, 0.5219], ["O", 0.5239, 0.739, 0.3604], ["O", 0.3038, 0.2876, 0.8934], ["O", 0.7639, 0.8809, 0.4164], ["O", 0.49, 0.0007, 0.2791], ["O", 0.49, 0.1233, 0.9046], ["O", 0.9044, 0.9055, 0.6439], ["O", 0.7156, 0.0269, 0.1495], ["O", 0.9528, 0.479, 0.6329], ["Nb", 0.2487, 0.4248, 0.3636], ["O", 0.6253, 0.5073, 0.5761], ["Ca", 0.7588, 0.4987, 0.7111], ["Ca", 0.2841, 0.2255, 0.6081], ["O", 0.3885, 0.8527, 0.7825], ["Ca", 0.6319, 0.866, 0.2434], ["O", 0.0802, 0.4389, 0.8825], ["Ca", 0.5215, 0.3726, 0.239], ["O", 0.6452, 0.4996, 0.1123], ["O", 0.7531, 0.5204, 0.904], ["O", 0.0116, 0.9437, 0.8938], ["Nb", 0.6887, 0.3967, 0.9929], ["O", 0.1068, 0.0712, 0.5651], ["O", 0.2952, 0.8682, 0.4663], ["Nb", 0.972, 0.8284, 0.0142], ["O", 0.1891, 0.0794, 0.7818], ["O", 0.9622, 0.8648, 0.1709], ["O", 0.091, 0.5236, 0.3224], ["O", 0.7946, 0.2906, 0.6564], ["O", 0.4525, 0.3031, 0.6954], ["O", 0.1569, 0.292, 0.3265], ["O", 0.2787, 0.0857, 0.0718], ["Ca", 0.4236, 0.4949, 0.599], ["O", 0.1217, 0.8517, 0.6981], ["O", 0.3179, 0.5811, 0.4279], ["Ca", 0.1051, 0.2355, 0.8941], ["O", 0.8236, 0.6802, 0.6354], ["O", 0.1246, 0.3063, 0.7033], ["Nb", 0.3391, 0.7566, 0.095], ["O", 0.5911, 0.0301, 0.5061], ["O", 0.3866, 0.2131, 0.2297], ["Nb", 0.7558, 0.9679, 0.5499], ["O", 0.6368, 0.2489, 0.1088]]}, "run_times": ["r²SCAN and HSE06 on the channel's crystal in our DFT code (8 atoms): 8 s on 16 vCPUs (Intel Xeon).", "melt and quench of the insulator on the channel with PET-MAD, 10 runs (279 atoms): 787 to 3,043 s each on 16 vCPUs (AMD EPYC, Intel Xeon).", "r²SCAN relaxation of the stack in our DFT code, 10 runs (375 atoms): 302 to 831 s each on 16 vCPUs (Intel Xeon).", "melt, quench and vibrations of the glass with PET-MAD, on its energy's gradient, 6 runs (99 atoms): 2,931 to 3,126 s each on 4 vCPUs (AMD EPYC).", "r²SCAN relaxation of the glass in our DFT code, 6 runs (99 atoms): 154 to 1,970 s each on 16 vCPUs (AMD EPYC, Intel Xeon).", "levels of the glass in our DFT code, once with HSE06 and twice with dielectric-dependent PBE0, 6 runs (99 atoms): 512 to 617 s each on 16 vCPUs (Intel Xeon)."]}